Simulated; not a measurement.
{"formula": "CaVTeO6", "space_group": "P-31c", "property": "altermagnetism and spin splitting", "method": {"name": "r²SCAN", "program": "dft", "known_error": "Its classing of a given order agreed with a second analysis for all 137 antiferromagnets in our tests, so it is as sure as the calculated order and structure."}, "notes": ["These values belong to the calculated collinear order, which may well not be the real one, and another order would have others.", "The values leave out spin–orbit coupling.", "The remaining notes are on the crystal's structure and ground state.", "r²SCAN can choose the wrong magnetic order, or give one to a crystal that really has none."], "caution": "The crystal's structure or ground state is in some doubt; see the notes after the results.", "structure": {"cell": {"a": 5.126, "c": 10.03}, "sites": [["Ca", "2b", 0, 0, 0], ["V", "2c", "1/3", "2/3", 0.25], ["Te", "2d", "2/3", "1/3", 0.25], ["O", "12i", 0.0008, 0.3758, 0.6437]], "relaxed_in": "r²SCAN", "starting_structure": "a calculated one from the Alexandria database"}, "values": {"is_altermagnet": false, "largest_spin_moment_within_a_sphere_μB": 0.77}, "ground_state": {"method": "r²SCAN", "program": "dft", "energy_above_hull_meV_per_atom": 38, "magnetic_order": "antiferromagnetic"}, "notes_on_the_results": {"notes": ["In the calculated order, spins are opposed in 2/3 of the V–V pairs at 5.13 Å and in 1/3 at 5.82 Å. The real crystal's pattern can be another.", "It isn't an altermagnet, since a translation takes one spin's atoms to the other's, which makes the two spins' bands the same at every k-point. None of the orders that were searched is one.", "The remaining notes are on the crystal's structure and ground state.", "In its magnetic order, a distortion strains the crystal by up to 1.7% and shifts atoms by up to 0.05 Å, which is averaged out in the structure that is given.", "Without a U, the gap in r²SCAN of a compound with moments on an open d shell can be several times too narrow."]}}